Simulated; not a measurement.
{"title": "Diffusion of Cd through Ti₂AlN, by Al vacancies", "series": ["Cd in conducting nitrides, on a metal's site", "Guests in Ti₂AlN, on the Al site"], "method": "Plane-wave PAW DFT in our DFT code, in a neutral periodic cell of the ideal crystal, of fixed size, at 0 K, with no zero-point energy or spin–orbit coupling. The learned potential PET-OMat-S 1.0 proposed starting structures, and gives none of the values. r²SCAN relaxed them with quicker settings: a 2×2×2 k-mesh, a smearing of 0.2 eV, coarser grids, larger cores for a host's late metals, and plane waves that fade out around 390 eV. r²SCAN's energies are single points at those structures, on a 6×6×5 mesh (interpolated from a coarser one) with that cutoff at 510 eV and a search for lower electronic and magnetic states, and are extrapolated from a smearing of 0.1 eV to none. PBEsol, RPBE and optB86b-vdW gave single points on the coarse mesh, with spin only where r²SCAN has moments and with those structures stretched to each one's own lattice, and take r²SCAN's correction for the mesh.", "search": "The potential found 8 forms and tried 34 paths between them. r²SCAN then made 8 relaxations, screened the saddles that could matter by single points, and made 4 climbing-image elastic bands, from bent starts. No saddle's vibrations were calculated. The search allows one vacancy, within 5.9 Å of the guest, and at most one host atom on a wrong site, so it leaves out clusters of vacancies. This is diffusion through the perfect lattice, while in a real film grain boundaries are often much faster.", "definitions": "The migration barrier is the highest saddle of the lowest path found on which the guest can travel without end, over the defect's lowest form. The pair has to travel as a whole, so the vacancy must also get round the guest, or leave it and come back. A binding energy is positive where the two attract. The activation energies are the highest saddle over the lone guest on its site, with and without the cost of making the vacancy, and hold at low temperature while few guests are paired. But where a vacancy costs less than the binding energy, most guests on these sites are paired in equilibrium, so the one with equilibrium vacancies counts from the pair, and equals the migration barrier. Clusters aren't allowed for. A guest that prefers another sort of site has to pay that difference too. A removed host atom joins its own pure element (hexagonal close-packed Ti; face-centred cubic Al; N₂ gas), so energies for different sites aren't for one equilibrium. A relaxation volume is by how much the defect would swell the crystal at a fixed shape (which the bulk modulus also assumes), and directions are on the conventional cell's three axes.", "known_errors": "Against measurements, the main method's activation energies with equilibrium vacancies, taken at a pure element's chemical potential or midway between the two and not at these records' narrower limits, were 51% off on average (2.25 eV, and at worst 101% too high, for Mo in MoSi₂) for 10 cases in TiC, ZrC, NbC, NiAl, MoSi₂, TiSi₂, CoSi₂ and TiN, and 9 were too high. That misses our mark for the values. The other functionals erred alike. The cell's size and the search's limits explain a part. The rest, which wasn't tested, is probably that real samples are off stoichiometry, and diffuse by clusters of defects or along boundaries. So diffusion in a real film may be many decades faster. The barrier wasn't checked apart from the other terms. In tests, a final mesh 1.6 times as dense moved 9 barriers by 0.01 eV on average (0.4% of their size, and 0.03 eV at most), and 21 vacancies' formation energies by 0.03 eV on average (1.4% of their size, and 0.13 eV at most). Cells of twice the size moved 14 barriers by 0.09 eV on average (3.0% of their size, and 0.39 eV at most), and 12 vacancies' formation energies by 0.07 eV on average (2.3% of their size, and 0.29 eV at most). VASP in our DFT code's place moved 7 barriers by 0.01 eV on average (0.3% of their size, and 0.02 eV at most), and 4 vacancies' formation energies by 0.01 eV on average (0.3% of their size, and 0.02 eV at most). The search can miss a lower path or form. Of 53 routes that a test searched again, twice as hard and with other potentials, 4 ended with a saddle or a resting form over 0.1 eV lower, and 2 with one that much higher, by up to 23% of the barrier. Binding energies are less sure in proportion. The denser mesh moved 7 of them by 0.03 eV on average (9% of their size, and 0.06 eV at most), and the larger cells moved 10 by 0.04 eV (10%, and 0.14 eV at most).", "host": {"name": "Ti₂AlN", "structure": "layered MAX phase", "space_group": "P6_3/mmc (194)", "r²SCAN lattice constants, Å": [2.977, 2.977, 13.621], "r²SCAN bulk modulus, GPa": 167, "supercell": "128 sites, at least 11.91 Å from their images", "formation energy, eV per atom": {"r²SCAN": -1.3, "PBEsol": -1.29, "RPBE": -1.07, "optB86b-vdW": -1.28}, "r²SCAN mean Bader charges, e": {"Ti": 1.36, "Al": -0.84, "N": -1.88}}, "values": {"migration barrier, eV": {"r²SCAN": 0.77, "PBEsol": 0.75, "RPBE": 0.69, "optB86b-vdW": 0.71}, "vacancy's formation energy, eV": {"against pure Al": {"r²SCAN": 3.28, "PBEsol": 3.17, "RPBE": 2.95, "optB86b-vdW": 3.13}}, "activation energy with equilibrium vacancies, eV": {"against pure Al": {"r²SCAN": 3.97, "PBEsol": 3.88, "RPBE": 3.58, "optB86b-vdW": 3.8}}, "binding energy of the lowest pair, eV": {"r²SCAN": 0.08, "PBEsol": 0.04, "RPBE": 0.05, "optB86b-vdW": 0.04}, "activation energy at a fixed concentration of vacancies, eV": {"r²SCAN": 0.69, "PBEsol": 0.71, "RPBE": 0.64, "optB86b-vdW": 0.67}, "r²SCAN binding energy of a pair 5.16 Å apart, eV": -0.01, "the path's highest hop that moves the guest": {"in which": "the guest moves 2.83 Å", "its top over the lowest pair, eV": {"r²SCAN": 0.69, "PBEsol": 0.66, "RPBE": 0.6, "optB86b-vdW": 0.63}}, "directions": "That barrier is for travel within the (0 0 1) plane or any equivalent. No way in all three dimensions was established. A vacancy that goes further than 5.9 Å from the guest wasn't tried, and might open more directions at that barrier.", "agreement": "r²SCAN, PBEsol, RPBE and optB86b-vdW put the migration barrier from 0.69 to 0.77 eV, a spread of 10% of r²SCAN's value."}, "rates": {"about": "Each is log₁₀ of a rate in s⁻¹, as ν exp(−E/kT) with that functional's energy. ν is 4 THz, the frequency in a sine-shaped well of the limiting hop's r²SCAN height, length and mass. That leaves out the entropy and the number of equivalent hops, which can add two or more decades, and an error of 0.1 eV is 0.75 decades at 400 °C.", "one pair's passages over the highest saddle": {"100 °C": {"r²SCAN": 2.2, "PBEsol": 2.5, "RPBE": 3.2, "optB86b-vdW": 3.1}, "400 °C": {"r²SCAN": 6.8, "PBEsol": 7.0, "RPBE": 7.4, "optB86b-vdW": 7.3}, "800 °C": {"r²SCAN": 9.0, "PBEsol": 9.1, "RPBE": 9.3, "optB86b-vdW": 9.3}}}, "the lowest form, in r²SCAN": {"form": "The guest is on a site of Al, 0.08 Å from its centre. Empty site: Al (2.9 Å from the guest).", "guest's nearest atoms' distances, Å": {"Ti": [2.84, 2.84, 2.86, 2.86, 2.91, 2.91], "Al": [2.95, 2.97, 3.02, 3.04, 3.07]}, "guest's Bader charge, e": -1.19, "guest's Bader volume, Å³": 25.5, "guest's moment, μB": 0.01, "relaxation volume, Å³": 4.8, "atoms around the guest (x y z from it, Å)": "Ti -1.48 -0.80 2.29; Ti -1.48 -0.80 -2.29; Ti 1.54 -0.80 2.28; Ti 1.54 -0.80 -2.28; Ti 0.04 1.81 2.27; Ti 0.04 1.81 -2.27; Al 1.52 -2.53 0.00; Al -2.97 0.05 0.00; Al 3.02 0.07 0.00; Al -1.46 2.67 0.00; Al 1.53 2.66 0.00"}, "the highest saddle, in r²SCAN": {"on a hop in which": "an atom of Al moves 2.9 Å", "that atom's nearest atoms' distances, Å": {"Al": [2.55, 2.78], "Ti": [2.63, 2.63, 3.0, 3.01, 3.01, 3.01]}, "guest's nearest atoms' distances, Å": {"Ti": [2.85, 2.85, 2.86, 2.87, 2.89, 2.89], "Al": [2.98, 2.98, 3.0, 3.01, 3.02]}, "guest's moment, μB": 0.0, "relaxation volume, Å³": 7.1, "atoms around the guest (x y z from it, Å)": "Ti -1.49 -0.84 2.28; Ti -1.49 -0.84 -2.28; Ti 1.53 -0.82 2.28; Ti 1.53 -0.82 -2.28; Ti 0.01 1.78 2.28; Ti 0.01 1.78 -2.28; Al 1.45 -2.60 0.00; Al 1.47 2.59 0.00; Al -3.00 0.04 0.00; Al 3.01 0.03 0.00; Al -1.47 2.64 0.00"}, "path": {"about": "Energies here are r²SCAN's with the quicker settings, over form A, which is the lowest with the final ones. These hops can be repeated without end, and each round advances the guest by 2.58 Å along [2 1 0] on average.", "forms": {"A": {"energy, eV": 0.0, "form": "The guest is on a site of Al, 0.08 Å from its centre. Empty site: Al (2.9 Å from the guest)."}, "B": {"energy, eV": 0.09, "form": "The guest is on a site of Al, 0.0 Å from its centre. Empty site: Al (5.2 Å from the guest)."}}, "hops": [{"from": "A", "to": "B", "in which": "an atom of Al moves 2.9 Å", "top, eV": 0.75}, {"from": "B", "to": "A", "in which": "an atom of Al moves 2.9 Å", "top, eV": 0.75}, {"from": "A", "to": "A", "in which": "an atom of Al moves 2.97 Å", "top, eV": 0.75}, {"from": "A", "to": "A", "in which": "the guest moves 2.83 Å", "top, eV": 0.66}]}, "run_times": ["r²SCAN relaxation of the perfect supercell, in our DFT code (128 atoms): 70 s on 16 vCPUs (AMD EPYC).", "r²SCAN single points at the full cutoff, on the fine mesh with a search for lower electronic states, and on the coarse mesh, in our DFT code, 2 runs (127 to 128 atoms): 373 to 1,413 s each on 32 vCPUs (AMD EPYC).", "single points in PBEsol, RPBE, optB86b-vdW, in our DFT code, 2 runs (127 to 128 atoms): 147 to 1,229 s each on 8 vCPUs (AMD EPYC).", "relaxations of a reference crystal or molecule in each functional, in our DFT code, 10 runs (1 to 8 atoms): 6 to 39 s each on 8 vCPUs (AMD EPYC, Intel Xeon).", "a search for forms and paths with the learned potential PET-OMat-S 1.0, which only proposes structures (127 atoms): 372 s on 8 vCPUs (AMD EPYC).", "a stretch of the search for the lowest path, which is many r²SCAN relaxations and elastic bands, in our DFT code (127 atoms): 101 s on one H100.", "r²SCAN single points at the full cutoff, on the fine mesh with a search for lower electronic states, and on the coarse mesh, in our DFT code, 7 runs (127 to 128 atoms): 39 to 95 s each on one H100.", "single points in PBEsol, RPBE, optB86b-vdW, in our DFT code, 2 runs (127 to 128 atoms): 15 to 112 s each on one H100.", "a search for single sites' forms with the learned potential PET-OMat-S 1.0, which only proposes structures, 2 runs (127 to 128 atoms): 66 to 326 s each on 4 vCPUs (AMD EPYC, Intel Xeon).", "r²SCAN relaxations of one site, in our DFT code, 2 runs (127 to 128 atoms): 128 to 142 s each on 8 vCPUs (AMD EPYC, AMD EPYC 9755)."]}